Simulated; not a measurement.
{"formula": "NiIr3", "space_group": "C2/m", "property": "Bader charges", "method": {"name": "r²SCAN, with Bader's analysis of the density", "program": "our DFT code", "known_error": "In our tests on over 100 crystals, our DFT code's and VASP's mean charges of an element differed by 0.01 e in the median, and by about 0.3 e at most, in perchlorates, where our DFT code's match a calculation with all the electrons."}, "notes": ["A Bader charge is not an oxidation state: in a salt it's usually smaller, and in an alloy it also counts how the atoms share the space.", "Our own script averages the atoms' charges, and gives any maximum of the density on a bond between two like atoms of a non-metal or metalloid to those atoms.", "Electrons between the atoms, as in an electride, count as an atom's unless the density has a maximum there.", "The values leave out spin–orbit coupling.", "The remaining notes are on the crystal's structure and ground state.", "r²SCAN can give a metal moments that are too large, or that the real one lacks, and can choose the wrong order."], "structure": {"cell": {"a": 8.807, "b": 2.696, "c": 4.607, "beta": 100.17}, "sites": [["Ni", "2a", 0, 0, 0], ["Ir", "2d", 0, 0.5, 0.5], ["Ir", "4i", 0.2496, 0, 0.7536]], "relaxed_in": "r²SCAN", "starting_structure": "a calculated one from the Alexandria database"}, "values": {"mean_charges_e": {"Ni": 0.35, "Ir": -0.12}, "mean_basin_volumes_Å3": {"Ni": 9.8, "Ir": 14.7}}, "ground_state": {"method": "r²SCAN", "program": "our DFT code", "energy_above_hull_meV_per_atom": 18, "magnetic_order": "ferromagnetic"}, "run_times": {"this_property": ["Our DFT code, r²SCAN single point with Bader charges (4 atoms, 4,704 k-points, spin-polarised): 75 s on 16 vCPUs (AMD EPYC)."]}}